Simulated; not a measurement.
{"formula": "Ba4OF6", "space_group": "P4_2/nmc", "property": "dielectric response", "method": {"name": "r²SCAN perturbation theory, at 0 K", "program": "dft", "known_error": "In our tests against measurements, in r²SCAN, electronic permittivities of main-group and closed-shell compounds were typically 4% too high (65 crystals), and static ones under 20 were 4% off (85, mostly measured at room temperature)."}, "notes": ["The indices and the reflectance, at normal incidence, hold well below the gap and above the vibrations, and the polarisability is by Clausius and Mossotti's relation. A single permittivity is a mean over directions, and the single index and the reflectance follow from the mean electronic permittivity. The principal indices are listed lowest first, and the birefringence is their spread.", "Tensors have x along a and y in the plane of a and b, and a Born tensor is that of the atom at its site's listed position, with a row for each direction of the field. An element's sites are numbered in the structure's order.", "The listed frequencies are harmonic, at Γ and transverse, with each degenerate set given once. Stability away from Γ wasn't calculated.", "The remaining notes are on the crystal's structure and ground state.", "The gap of a halide in r²SCAN is typically 25 to 35% too narrow, by our tests."], "caution": "The crystal's structure or ground state is in some doubt; see the notes after the results.", "structure": {"origin_choice": 2, "cell": {"a": 8.701, "c": 6.255}, "sites": [["Ba", "8g", 0.25, 0.0037, 0.0441], ["O", "2a", 0.75, 0.25, 0.75], ["F", "4d", 0.25, 0.25, 0.2851], ["F", "8f", 0.5276, 0.4724, 0.25]], "relaxed_in": "r²SCAN", "starting_structure": "a calculated one from the Materials Project"}, "values": {"static_permittivity": 8.09, "electronic_permittivity": 2.42, "ionic_permittivity": 5.67, "refractive_index": 1.56, "principal_refractive_indices": [1.545, 1.562, 1.562], "birefringence": 0.016, "reflectance_below_the_gap": 0.047, "electronic_polarisability_Å3_per_formula_unit": 18.2, "static_permittivity_tensor": [[8.41, 0, 0], [0, 8.41, 0], [0, 0, 7.44]], "electronic_permittivity_tensor": [[2.44, 0, 0], [0, 2.44, 0], [0, 0, 2.39]], "born_charges_e": [{"site": "Ba", "mean": 2.54, "tensor": [[2.45, 0, 0], [0, 2.69, -0.35], [0, -0.29, 2.49]]}, {"site": "O", "mean": -2.31, "tensor": [[-2.47, 0, 0], [0, -2.47, 0], [0, 0, -1.99]]}, {"site": "F1", "mean": -1.36, "tensor": [[-1.34, 0, 0], [0, -1.41, 0], [0, 0, -1.32]]}, {"site": "F2", "mean": -1.29, "tensor": [[-1.26, 0.04, 0.09], [0.04, -1.26, 0.09], [0.13, 0.13, -1.33]]}], "infrared_active_frequencies_cm-1": [80, 102, 124, 157, 163, 176, 200, 203, 219, 242, 246, 317, 356], "permittivity_that_each_adds": [0.0, 0.04, 0.03, 0.69, 0.58, 1.55, 1.06, 0.61, 0.03, 0.45, 0.47, 0.02, 0.13], "other_optical_frequencies_cm-1": [63, 64, 65, 84, 85, 89, 95, 105, 121, 123, 145, 156, 159, 164, 164, 169, 171, 173, 175, 179, 190, 203, 214, 217, 224, 233, 235, 239, 244, 250, 297, 335, 364], "highest_polar_longitudinal_frequency_cm-1": 401}, "ground_state": {"method": "r²SCAN", "program": "dft", "energy_above_hull_meV_per_atom": 25, "magnetic_order": "none"}, "notes_on_the_results": {"notes": ["Of the 5.67 that the ions add to the mean permittivity, 1.55 comes from the vibration at 176 cm⁻¹ (kinetic energy 87% F), 1.06 from that at 200 cm⁻¹ (89% F and 11% Ba) and 0.69 from that at 157 cm⁻¹ (86% F and 14% Ba). The polar vibrations' mean frequency, weighted by what each adds and taken over inverse squares, is 188 cm⁻¹.", "The lowest optical vibration's kinetic energy is 93% Ba, and the highest one's 73% O and 24% F.", "The structure's symmetry forbids piezoelectricity.", "The remaining notes are on the crystal's structure and ground state.", "Learned potentials relaxed some other structures of this formula and put them higher, and DFT didn't calculate them, so one may still be lower."]}, "run_times": {"this_property": ["r²SCAN DFPT Γ-point phonons, permittivity and Born charges with their ground state (22 atoms, 24 k-points, further k-points of its own for the field's response): 2.7 min on 4 vCPUs (Intel Xeon Platinum 8375C)."]}}